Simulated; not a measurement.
{"formula": "BaPr2MnS5", "space_group": "I4/mcm", "property": "surface energy and band edges", "of": {"face": "(1 0 2)", "termination": "Pr, with S at 0.23 Å beneath it as cut"}, "method": {"name": "r²SCAN on a slab, with HSE06 for the band edges that are marked so", "program": "our DFT code", "known_error": "Magnets with a gap are untested, and on ten faces of other crystals ionisation energies were on average 0.8 eV too low in r²SCAN and 0.4 eV off in HSE06, and up to 1.7 and 1.1 too low."}, "notes": ["The slab was started in the crystal's magnetic order, and no other was tried at the face.", "The moments are sizes, for each element's outermost atoms, however deep those lie. Each is within a sphere whose radius is about 0.4 of its atom's shortest bond, so a change in that bond at the face changes the value by that alone.", "The cut breaks 9.5 Pr–S (2.81 to 3.10 Å), 7.2 Ba–S (3.42 to 3.45 Å) and 2.4 Mn–S (2.33 Å) bonds per nm², for the two new faces together.", "The slab's atoms weren't shaken in DFT, so any distortion that orders the orbitals at the face may have been missed. In our tests with a U on six faces whose ions have a choice of orbitals, shaking lowered two surface energies, by 12 and 23%.", "The band edges leave out the 4f levels of Pr, which may really lie in the gap and set the ionisation energy or the affinity.", "The slab is bare and stoichiometric. A learned potential (PET-OMat) chose its cut and starting positions, from which r²SCAN relaxed it, with its middle held. A reconstruction may have been missed.", "The remaining notes are on the crystal's structure and ground state.", "Pr is calculated as trivalent, with its 4f electrons held in the core, so their moment and levels are left out. Its PAW file is pslibrary's, regenerated with an added f projector that was set by agreement with VASP.", "r²SCAN can choose the wrong magnetic order, or give one to a crystal that really has none."], "caution": "The crystal's structure or ground state is in some doubt; see the notes after the results.", "values": {"surface_energy_J_per_m2": 0.67, "ionisation_energy_eV": 4.88, "electron_affinity_eV": 3.47, "ionisation_energy_hse06_eV": 5.4, "electron_affinity_hse06_eV": 3.29, "gap_at_face_eV": 1.41, "tensile_surface_stress_averaged_over_directions_N_per_m": 0.3, "outer_atoms_move_out_from_slab_middle_A": {"Pr": -0.4}, "moment_within_spheres_of_topmost_atoms_μB": {"Mn": 3.99}, "their_moment_within_spheres_in_the_crystal_μB": {"Mn": 3.99}}, "structure": {"cell": {"a": 7.963, "c": 13.801}, "sites": [["Ba", "4a", 0, 0, 0.25], ["Pr", "8h", 0.1618, 0.6618, 0], ["Mn", "4b", 0, 0.5, 0.25], ["S", "4c", 0, 0, 0], ["S", "16l", 0.1508, 0.6508, 0.3659]], "relaxed_in": "r²SCAN", "starting_structure": "a measured one from the Crystallography Open Database", "slab": {"atoms": 108, "thickness_A": 15.6, "surface_cell": {"a": 7.96, "b": 21.07, "gamma": 90.0}}}, "ground_state": {"method": "r²SCAN", "program": "our DFT code", "energy_above_hull_meV_per_atom": 0, "magnetic_order_without_4f_moments": "antiferromagnetic"}, "notes_on_the_results": {"notes": ["The remaining notes are on the crystal's structure and ground state.", "Without a U, the gap in r²SCAN of a compound with moments on an open d shell can be several times too narrow."]}, "run_times": {"this_property": ["The learned potential PET-OMat, first guess at the structure, which DFT may not use (18 atoms): 10 s on 4 vCPUs (AMD EPYC).", "The learned potential PET-OMat, screening and relaxations of candidate slabs, 4 runs (at most 96 atoms): from 89 s (1 face) to 5.4 min (12 faces) on 16 vCPUs (AMD EPYC), summing to 10 min.", "Our DFT code, r²SCAN relaxation in a fixed cell, 10 runs (spin-polarised, cell with vacuum): from 51 s (36 atoms, 6 k-points, 5 steps) to 3.7 min (108 atoms, 4 k-points, 6 steps) on 16 vCPUs (AMD EPYC), summing to 19 min.", "Our DFT code, r²SCAN single point, 18 runs (spin-polarised): from 20 s (36 atoms, 4 k-points, cell with vacuum) to 3.5 min (108 atoms, 6 k-points, cell with vacuum) on 16 vCPUs (AMD EPYC), summing to 18 min.", "Our DFT code, r²SCAN single point, 3 runs (18 atoms, spin-polarised): from 43 s (30 k-points) to 60 s (36 k-points) on 4 vCPUs (AMD EPYC), summing to 2.5 min.", "Our DFT code, r²SCAN single point with band energies, 5 runs (spin-polarised, cell with vacuum): from 2.6 min (54 atoms, 9 k-points, bands at 20 k-points) to 9.4 min (108 atoms, 6 k-points, bands at 17 k-points) on 16 vCPUs (AMD EPYC), summing to 22 min.", "Our DFT code, r²SCAN single point with band energies (18 atoms, 16 k-points, bands at 1 k-point, spin-polarised): 19 s on 4 vCPUs (AMD EPYC).", "Our DFT code, HSE06 single point with band energies (18 atoms, 16 k-points, bands at 2 k-points, spin-polarised): 3.4 min on 16 vCPUs (AMD EPYC).", "Our DFT code, HSE06 single point, 2 runs (72 atoms, 2 k-points, spin-polarised, cell with vacuum): 43 to 47 min each on 32 vCPUs.", "Our DFT code, HSE06 single point, 3 runs (36 atoms, 4 k-points, spin-polarised, cell with vacuum): 27 to 30 min each on 16 vCPUs (AMD EPYC), summing to 85 min.", "Together these used 91 vCPU-hours.", "These runs were for 5 cuts of its faces together."]}}